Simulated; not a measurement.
{"formula": "CaGa4O7", "space_group": "C2/c", "property": "infrared spectrum", "method": {"name": "r²SCAN, from the harmonic vibrations at Γ and the Born charges", "program": "dft", "known_error": "In our tests of r²SCAN on 200 measured infrared and Raman lines of 41 crystals, half of the frequencies were within 1.6% and nine in ten within 7%, soft ones worst, but no intensity was compared with a measurement."}, "notes": ["By symmetry, the optical modes are 17Ag + 19Bg, seen in Raman spectra alone; and 16Au + 17Bu, seen in infrared spectra alone.", "The lines are at their harmonic, transverse frequencies. Stability away from Γ wasn't calculated. Only some are described one by one, mostly the strongest. Intensities are areas, averaged over directions and for a mole of the formula as it's written. A relative one has the largest as 100, and is null where symmetry forbids the line. Brackets give the direction of the field that is absorbed. Only the main shares of the kinetic energy are given. A line with no motion named may still stretch bonds.", "The remaining notes are on the crystal's structure and ground state.", "The gap in r²SCAN is typically 20 to 30% too narrow, by our tests."], "caution": "Some of these results are doubtful; see the notes after them.", "structure": {"cell": {"a": 13.112, "b": 9.119, "c": 5.617, "beta": 104.76}, "sites": [["Ca", "4e", 0, 0.2067, 0.25], ["Ga", "8f", 0.121, 0.4365, 0.7447], ["Ga", "8f", 0.16, 0.0853, 0.8135], ["O", "4e", 0, 0.4641, 0.25], ["O", "8f", 0.1136, 0.2499, 0.6355], ["O", "8f", 0.1141, 0.0659, 0.0936], ["O", "8f", 0.1929, 0.4384, 0.08]], "relaxed_in": "r²SCAN", "starting_structure": "a measured one from the Crystallography Open Database"}, "values": {"infrared_active_lines": 33, "strongest_line_cm-1": 478, "its_intensity_km_per_mol": 903, "total_intensity_km_per_mol": 6799, "highest_polar_longitudinal_frequency_cm-1": 833, "lines": [{"frequency_cm-1": 84, "symmetry": "Ag", "relative_intensity": null, "raman_active": true, "kinetic_energy": "Ga 80%, O 20%"}, {"frequency_cm-1": 478, "symmetry": "Bu (⊥ b)", "relative_intensity": 100, "raman_active": false, "kinetic_energy": "O 85%"}, {"frequency_cm-1": 518, "symmetry": "Bu (⊥ b)", "relative_intensity": 81, "raman_active": false, "kinetic_energy": "O 80%, Ga 18%", "motion": "stretches Ga–O"}, {"frequency_cm-1": 524, "symmetry": "Au (∥ b)", "relative_intensity": 80, "raman_active": false, "kinetic_energy": "O 76%, Ga 24%", "motion": "stretches Ga–O"}, {"frequency_cm-1": 586, "symmetry": "Bu (⊥ b)", "relative_intensity": 61, "raman_active": false, "kinetic_energy": "O 89%", "motion": "stretches Ga–O"}, {"frequency_cm-1": 641, "symmetry": "Bu (⊥ b)", "relative_intensity": 100, "raman_active": false, "kinetic_energy": "O 89%", "motion": "stretches Ga–O"}, {"frequency_cm-1": 673, "symmetry": "Bu (⊥ b)", "relative_intensity": 55, "raman_active": false, "kinetic_energy": "O 88%", "motion": "stretches Ga–O"}, {"frequency_cm-1": 730, "symmetry": "Au (∥ b)", "relative_intensity": 53, "raman_active": false, "kinetic_energy": "O 93%", "motion": "stretches Ga–O"}, {"frequency_cm-1": 783, "symmetry": "Au (∥ b)", "relative_intensity": 35, "raman_active": false, "kinetic_energy": "O 95%", "motion": "stretches Ga–O"}, {"frequency_cm-1": 805, "symmetry": "Bu (⊥ b)", "relative_intensity": 1, "raman_active": false, "kinetic_energy": "O 92%", "motion": "stretches Ga–O"}], "all_absorbing_lines_cm-1": [93, 111, 141, 144, 165, 166, 186, 191, 206, 218, 223, 234, 243, 251, 282, 298, 300, 323, 365, 478, 486, 518, 524, 586, 589, 641, 646, 660, 673, 730, 758, 783, 805], "their_relative_intensities": [11, 19, 1, 0, 9, 10, 21, 2, 15, 2, 9, 9, 3, 14, 6, 1, 2, 4, 10, 100, 19, 81, 80, 61, 0, 100, 7, 12, 55, 53, 2, 35, 1]}, "ground_state": {"method": "r²SCAN", "program": "dft", "energy_above_hull_meV_per_atom": 0, "magnetic_order": "none"}, "notes_on_the_results": {"notes": ["The second strongest line, at 641 cm⁻¹, is 100% as strong as the strongest, so a small error could make them change places.", "The Born charges, as means over directions and each element's atoms, are 2.41 for Ca, 2.77 for Ga and −1.93 for O."]}, "run_times": {"this_property": ["r²SCAN DFPT Γ-point phonons, permittivity and Born charges with their ground state (24 atoms, 32 k-points, 192-point k-mesh for the field's response in a reduced basis): 21 min on 16 vCPUs (AMD EPYC)."]}}